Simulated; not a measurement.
{"formula": "NaSmSe2", "space_group": "R-3m", "property": "phonon spectrum", "method": {"name": "harmonic phonons by finite displacements in r²SCAN+rVV10", "program": "Our DFT code for the forces and phonopy 4.13 for the interpolation, with our own scripts for the force constants and sums", "known_error": "In our tests of r²SCAN on insulators without moments, the highest optical frequency at Γ, without any longitudinal shift, was typically 1.3% from the measured one (91 crystals) and the entropy at 298 K 1.2% (62), with nine in ten within about 6 and 4%, but one soft polar mode was 30% too low."}, "notes": ["The force constants are from frozen waves at 8 distinct wavevectors, on a superlattice that is at least 16 Å across.", "The LO–TO splitting is from Born charges and ε∞ found by perturbation theory in our DFT code with r²SCAN.", "The optical frequencies at Γ are without the shift of the longitudinal modes.", "The sums over the modes are given whether or not the crystal survives to each temperature, and leave out anharmonicity and thermal expansion.", "The sums also lack the part of the 4f electrons that are held in the core.", "An instability between the calculated wavevectors could be missed, as could a weak one to a uniform strain.", "The Debye temperature is that of a Debye spectrum with the same mean frequency, and can lie far from the usual one, which rests on the sound waves.", "The dispersion's lines are in the reciprocal axes of the conventional cell, and run from Γ up to the wave that doubles the primitive cell. A point with * is interpolated, which is least sure for the lowest branches, and can make a real mode imaginary. At ζ = 0 the longitudinal modes have their shift for that direction.", "Wavevectors q are in the reciprocal axes of the conventional cell.", "Our tests of these vibrations against measurement had no crystal with a partly filled 4f shell in the core.", "The remaining notes are on the crystal's structure and ground state.", "Sm is calculated as trivalent, with its 4f electrons held in the core, so their moment and levels are left out. Its PAW file is pslibrary's, regenerated with an added f projector that was set by agreement with VASP.", "Sm's empty 4f level may really lie below the conduction band, and narrow the gap.", "The gap in r²SCAN+rVV10 is usually too narrow, unless a real 4f level lies inside it."], "values": {"has_imaginary_modes": false, "highest_frequency_cm-1": 219, "optical_frequencies_at_gamma_cm-1": [111, 111, 132, 132, 144, 144, 156, 164, 190], "highest_longitudinal_frequency_at_gamma_cm-1": 219, "frequencies_at_zone_boundary_cm-1": {"q = (0, 0, 3/2)": [36, 36, 58, 103, 103, 126, 126, 140, 151, 151, 204, 215], "q = (0, 1/2, 1)": [59, 70, 99, 115, 130, 131, 134, 150, 157, 164, 168, 189], "q = (1/2, 0, 1/2)": [68, 73, 110, 111, 132, 138, 141, 150, 150, 157, 171, 178]}, "dispersion_cm-1": {"(ζ, 0, 0)": {"ζ = 0": [0, 0, 0, 111, 118, 132, 132, 144, 156, 164, 190, 219], "ζ = 3/8*": [65, 68, 102, 110, 131, 135, 139, 142, 151, 161, 168, 195], "ζ = 3/4": [43, 52, 79, 113, 131, 131, 148, 151, 152, 161, 172, 184], "ζ = 9/8*": [42, 42, 57, 103, 114, 128, 138, 147, 150, 152, 192, 209], "ζ = 3/2": [59, 70, 99, 115, 130, 131, 134, 150, 157, 164, 168, 189]}, "(ζ, ζ, 0)": {"ζ = 0": [0, 0, 0, 111, 118, 132, 132, 144, 156, 164, 190, 219], "ζ = 1/6*": [51, 64, 89, 116, 121, 134, 140, 146, 155, 163, 167, 201], "ζ = 1/4": [64, 84, 97, 126, 130, 136, 144, 153, 154, 160, 164, 179], "ζ = 1/3*": [66, 99, 99, 127, 135, 136, 144, 150, 156, 161, 166, 169], "ζ = 1/2": [59, 70, 99, 115, 130, 131, 134, 150, 157, 164, 168, 189]}, "(0, 0, ζ)": {"ζ = 0": [0, 0, 0, 111, 111, 132, 132, 144, 144, 164, 190, 219], "ζ = 3/8*": [14, 14, 20, 109, 109, 132, 132, 145, 145, 160, 193, 218], "ζ = 3/4*": [25, 25, 39, 106, 106, 130, 130, 148, 148, 151, 198, 217], "ζ = 9/8*": [34, 34, 52, 103, 103, 127, 127, 143, 150, 150, 202, 215], "ζ = 3/2": [36, 36, 58, 103, 103, 126, 126, 140, 151, 151, 204, 215]}}, "density_of_states": {"bin_width_cm-1": 20, "percent_of_modes": [0, 1, 6, 9, 6, 10, 19, 27, 14, 5, 2]}, "mean_frequency_cm-1": 129, "mean_frequency_by_element_cm-1": {"Na": 145, "Sm": 107, "Se": 133}, "debye_temperature_of_the_mean_frequency_K": 248, "widest_gap_cm-1": 0, "zero_point_energy_meV_per_atom": 24.0, "vibrational_free_energy_meV_per_atom": {"50 K": 23, "100 K": 18, "200 K": -5, "298 K": -40, "600 K": -191, "1000 K": -451}, "vibrational_entropy_J_per_K_mol_atoms": {"50 K": 4.7, "100 K": 14.6, "200 K": 29.3, "298 K": 38.8, "600 K": 55.9, "1000 K": 68.6}, "isochoric_heat_capacity_J_per_K_mol_atoms": {"50 K": 9.5, "100 K": 18.6, "200 K": 23.1, "298 K": 24.1, "600 K": 24.7, "1000 K": 24.9}, "isochoric_specific_heat_at_298_K_J_per_g_K": 0.291, "mean_on_site_force_constant_N_per_m": {"Na": 29, "Sm": 121, "Se": 88}, "rms_displacement_along_one_axis_at_298_K_Å": {"Na": 0.138, "Sm": 0.093, "Se": 0.095}, "rms_displacement_along_one_axis_at_0_K_Å": {"Na": 0.073, "Sm": 0.036, "Se": 0.043}, "rms_displacement_by_axis_at_298_K_Å": {"Na": {"c": 0.129, "perpendicular to c": 0.142}, "Sm": {"c": 0.108, "perpendicular to c": 0.085}, "Se": {"c": 0.099, "perpendicular to c": 0.093}}}, "structure": {"cell": {"a": 4.191, "c": 20.617}, "sites": [["Na", "3a", 0, 0, 0], ["Sm", "3b", 0, 0, 0.5], ["Se", "6c", 0, 0, 0.2458]], "relaxed_in": "r²SCAN+rVV10", "starting_structure": "a calculated one from the Materials Project"}, "ground_state": {"method": "r²SCAN+rVV10", "program": "our DFT code", "energy_above_hull_meV_per_atom": 0, "magnetic_order_without_4f_moments": "none"}, "notes_on_the_results": {"notes": ["The zone's boundary is listed only where a wave doubles the cell. The softest mode there has 58% of its kinetic energy on Sm and 42% on Se, and moves the atoms mostly perpendicular to c. Sm moves furthest.", "The spectrum has no gap wider than 6 cm⁻¹.", "The remaining notes are on the crystal's structure and ground state.", "An estimate puts this formula's other structure higher. It rests on a stored DFT result in VASP's r²SCAN+rVV10, shifted by a fit to the scale of our DFT code's r²SCAN+rVV10. Only the shift depends on a structure that a learned potential relaxed."]}, "run_times": {"this_property": ["Our DFT code, r²SCAN+rVV10 single point, 7 runs (4 atoms, 256 k-points): 10 to 26 s each on 4 vCPUs (AMD EPYC), summing to 2.5 min.", "Our DFT code, r²SCAN+rVV10 single point, 27 runs: from 11 s (8 atoms, 128 k-points) to 32 s (16 atoms, 64 k-points) on 16 vCPUs (AMD EPYC), summing to 8.2 min.", "Our DFT code, r²SCAN DFPT permittivity and Born charges with their ground state (4 atoms, 196 k-points, 256-point k-mesh for the field's response in a reduced basis, 1,944-point k-mesh for the sum of the electric susceptibility): 3.4 min on 4 vCPUs (AMD EPYC).", "phonopy, phonon spectrum and thermal properties from given force constants (4 atoms): 1 s on 4 vCPUs (AMD EPYC).", "phonopy, phonon density of states from given force constants (4 atoms): 2 s on 4 vCPUs (AMD EPYC).", "phonopy, phonon dispersion from given force constants (4 atoms): 2 s on 4 vCPUs (AMD EPYC).", "Together these used 2.6 vCPU-hours."]}}